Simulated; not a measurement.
{"material": "amorphous Si₆₅La₂₅Al₁₀ oxide", "family": "silicate glasses and oxynitrides", "design": {"base": "Si", "second": "La", "second_percent": 25, "third": "Al", "third_percent": 10, "fourth": null, "fourth_percent": 0, "nitrogen": 0}, "nominal_atomic_percent": {"Al": 3.54, "La": 8.85, "O": 64.6, "Si": 23.01}, "method": "One cell of this glass, which learned potentials quenched from the melt and DFT then relaxed. One cell's values scatter about the glass's. Springs kept the hot anions from pairing. So fast a quench leaves more disorder than a real glass has, and the composition may really crystallise or unmix. VASP then calculated the cells in r²SCAN+rVV10 at one k-point, without spin. A cell counts as relaxed if no force is over 0.15 eV/Å. A learned potential proposes how the ions follow a strain or a field, and directions in which it slides are pinned. That can leave one cell's modulus a fifth too high. The moduli are Voigt's averages, an upper bound. Neighbours are counted within 1.32 times the cation's usual distance to its three nearest anions, and their means are over the cations. The mean bond length averages each kind of bond's median. The formation energy is from the elements' crystals and molecules, whose runs had their own cutoff and k-meshes, with no correction. The electrons' responses are plain r²SCAN's. The spectrum is of independent electrons on a finer mesh, with the empty bands raised by HSE06's shift. Tauc's line is fitted where α is 30,000 to 200,000 per cm, and no gap is given where it ends well below the cells' lowest transitions. The index is at 633 nm, from ε∞ in a finite field, with that spectrum's dispersion.", "check_against_measurements": {"summary": "Against measurements on dense films and bulk glasses of oxides and oxynitrides, this method's mean error, and its root-mean-square error in a change, were: density 1% low and 5% (45 cases); Young's modulus 18% low and 21% (29 cases); index 1% high and 3% (34 cases); dielectric constant κ 3% low and 37% (76 cases); Tauc gap 13% low and 23% (31 cases, and 1 with no value). Over amorphous materials of all sorts, they were 1% high and 2% for 50 bond lengths, and 1% high and 13% for 53 coordination numbers. No formation energy or thermal conductivity was compared.", "properties": {"density": {"bar": "met", "least_change_taken_as_resolved": "12%"}, "Young's modulus": {"bar": "missed, with an error in a change of 21% (23% among films), against a bar of 11% and 64% for predicting no change", "least_change_taken_as_resolved": "26%"}, "refractive index": {"bar": "missed, with an error in a change of 4.1% among films, against a bar of 3.5% and 19% for predicting no change", "least_change_taken_as_resolved": "7%"}, "dielectric constant κ": {"bar": "missed, with an error in a change of 37% (45% among films), against a bar of 15% and 90% for predicting no change", "least_change_taken_as_resolved": "57%"}, "Tauc gap": {"bar": "missed, with an error in a change of 23%, against a bar of 9% and 39% for predicting no change", "least_change_taken_as_resolved": "26%"}, "mean bond length": {"bar": "missed, with an error in a change of 2.7% among films, against a bar of 2% and 22% for predicting no change", "least_change_taken_as_resolved": "4%"}, "mean coordination number": {"bar": "missed, with an error in a change of 13% (15% among films), against a bar of 10% and 69% for predicting no change", "least_change_taken_as_resolved": "17%"}}}, "atoms_in_the_cell": {"Al": 3, "La": 9, "O": 64, "Si": 23}, "density_g_per_cm3": 3.517, "youngs_modulus_gpa": 71.495, "mean_coordination": 4.771, "mean_bond_length_angstrom": 1.954, "formation_energy_ev_per_atom": -3.229, "static_dielectric_constant": 7.58, "refractive_index": 1.648, "tauc_gap_ev": 6.504, "bulk_modulus_gpa": 57.167, "shear_modulus_gpa": 27.678, "electronic_dielectric_constant": 2.677, "hse06_gap_between_levels_at_gamma_ev": 5.864, "failures": [], "structure_from_the_learned_potential": {"cubic_cell_side_angstrom": 11.257, "positions_angstrom": {"Al": [[6.114, 2.608, 7.118], [1.185, 0.314, 9.099], [7.971, 6.602, 10.549]], "La": [[8.98, 8.854, 4.694], [1.056, 3.16, 7.406], [8.923, 4.786, 7.453], [1.818, 9.545, 5.135], [1.987, 5.324, 10.594], [5.753, 0.461, 9.868], [11.062, 7.843, 1.543], [4.727, 7.953, 0.271], [5.388, 9.835, 3.509]], "O": [[8.06, 9.219, 8.438], [5.691, 8.902, 7.566], [4.545, 6.64, 6.925], [8.639, 1.638, 4.008], [7.21, 5.178, 11.149], [2.55, 3.215, 5.662], [2.038, 7.031, 3.36], [3.33, 6.139, 1.2], [2.243, 0.549, 1.511], [3.066, 8.839, 7.627], [10.822, 10.328, 5.361], [0.288, 7.048, 10.631], [6.633, 5.69, 2.416], [6.562, 1.914, 5.639], [10.704, 7.134, 3.705], [2.384, 1.536, 8.747], [9.823, 2.657, 8.134], [0.258, 1.09, 10.341], [1.961, 2.709, 3.089], [6.252, 4.383, 7.249], [3.42, 4.805, 3.599], [4.337, 9.74, 9.882], [3.649, 9.494, 1.62], [6.067, 5.623, 5.011], [1.884, 2.864, 0.46], [9.117, 0.471, 6.833], [1.699, 9.985, 9.518], [6.622, 7.479, 9.753], [1.031, 7.185, 5.725], [8.627, 7.553, 0.593], [2.975, 7.575, 9.964], [7.304, 1.948, 8.279], [0.218, 5.302, 1.566], [0.476, 3.745, 9.797], [0.019, 5.315, 7.385], [0.974, 4.861, 4.458], [9.114, 9.306, 2.301], [9.274, 6.665, 9.34], [6.485, 8.897, 1.584], [9.656, 7.036, 6.276], [3.059, 4.027, 8.821], [1.152, 9.579, 2.661], [4.686, 2.008, 7.839], [4.671, 7.092, 3.199], [10.89, 1.797, 5.39], [9.177, 3.813, 5.506], [4.155, 8.811, 5.353], [10.504, 2.91, 0.721], [6.045, 0.711, 0.76], [0.134, 7.851, 8.092], [10.182, 9.167, 9.967], [8.913, 4.696, 1.795], [3.136, 10.779, 3.776], [7.112, 6.788, 7.261], [6.965, 7.869, 4.095], [6.695, 3.18, 1.604], [10.506, 3.311, 3.249], [8.908, 0.296, 9.368], [4.2, 2.355, 1.862], [7.949, 9.943, 11.055], [0.484, 0.404, 7.433], [4.433, 2.177, 10.353], [7.302, 10.693, 4.687], [6.095, 1.139, 3.243]], "Si": [[5.907, 5.812, 6.602], [2.612, 2.114, 1.727], [2.969, 9.054, 9.288], [10.636, 0.41, 6.243], [2.493, 10.414, 2.293], [2.261, 3.816, 4.236], [7.362, 4.63, 1.41], [7.202, 1.052, 4.473], [11.132, 6.829, 6.861], [6.161, 6.549, 3.685], [3.659, 2.538, 8.999], [10.426, 4.102, 1.835], [8.828, 1.409, 8.156], [0.412, 2.574, 10.907], [4.371, 8.274, 6.833], [9.763, 2.698, 4.522], [6.897, 8.088, 8.273], [8.822, 9.985, 9.691], [5.75, 1.874, 1.804], [8.027, 8.978, 1.154], [10.611, 7.647, 9.497], [0.784, 6.431, 4.247], [3.352, 6.196, 2.798]]}}, "structure_relaxed_by_dft": {"cubic_cell_side_angstrom": 11.232, "positions_angstrom": {"Al": [[6.098, 2.603, 7.115], [1.163, 0.304, 9.057], [7.976, 6.577, 10.518]], "La": [[8.974, 8.8, 4.661], [1.051, 3.174, 7.375], [8.909, 4.809, 7.427], [1.849, 9.696, 5.308], [1.973, 5.304, 10.567], [5.759, 0.455, 9.861], [11.068, 7.842, 1.557], [4.726, 7.921, 0.29], [5.372, 9.814, 3.506]], "O": [[8.048, 9.21, 8.417], [5.68, 8.875, 7.542], [4.522, 6.61, 6.902], [8.612, 1.666, 3.979], [7.227, 5.14, 11.098], [2.563, 3.14, 5.646], [2.01, 6.958, 3.264], [3.379, 6.06, 1.17], [2.209, 0.516, 1.516], [3.058, 8.816, 7.617], [10.757, 10.311, 5.319], [0.307, 7.067, 10.61], [6.618, 5.707, 2.378], [6.573, 1.895, 5.655], [10.653, 7.052, 3.682], [2.352, 1.527, 8.689], [9.812, 2.668, 8.105], [0.221, 1.079, 10.28], [1.934, 2.698, 3.072], [6.235, 4.369, 7.244], [3.437, 4.761, 3.595], [4.348, 9.709, 9.864], [3.619, 9.447, 1.655], [6.062, 5.588, 4.989], [1.854, 2.825, 0.443], [9.073, 0.484, 6.824], [1.705, 9.971, 9.504], [6.617, 7.459, 9.736], [1.035, 7.244, 5.676], [8.619, 7.533, 0.584], [2.976, 7.548, 9.949], [7.286, 1.978, 8.285], [0.236, 5.265, 1.51], [0.452, 3.742, 9.773], [0.055, 5.348, 7.365], [1.009, 4.856, 4.504], [9.111, 9.295, 2.286], [9.274, 6.676, 9.3], [6.476, 8.861, 1.593], [9.643, 7.056, 6.277], [3.048, 4.007, 8.799], [1.126, 9.545, 2.721], [4.675, 1.981, 7.82], [4.648, 7.067, 3.197], [10.85, 1.808, 5.382], [9.15, 3.84, 5.482], [4.13, 8.807, 5.343], [10.453, 2.878, 0.718], [6.043, 0.696, 0.779], [0.163, 7.884, 8.067], [10.175, 9.184, 9.941], [8.892, 4.677, 1.814], [3.118, 10.786, 3.801], [7.098, 6.769, 7.24], [6.931, 7.857, 4.103], [6.653, 3.184, 1.615], [10.514, 3.326, 3.248], [8.879, 0.32, 9.358], [4.168, 2.327, 1.851], [7.922, 9.923, 11.028], [0.491, 0.339, 7.372], [4.385, 2.131, 10.335], [7.301, 10.667, 4.661], [6.057, 1.152, 3.261]], "Si": [[5.891, 5.789, 6.58], [2.579, 2.082, 1.716], [2.972, 9.031, 9.283], [10.58, 0.412, 6.213], [2.462, 10.37, 2.336], [2.268, 3.782, 4.233], [7.348, 4.617, 1.4], [7.191, 1.053, 4.463], [11.134, 6.861, 6.834], [6.144, 6.531, 3.67], [3.637, 2.508, 8.97], [10.406, 4.086, 1.819], [8.802, 1.432, 8.147], [0.381, 2.556, 10.87], [4.359, 8.244, 6.814], [9.739, 2.718, 4.503], [6.89, 8.07, 8.254], [8.803, 9.983, 9.672], [5.723, 1.869, 1.811], [8.016, 8.955, 1.15], [10.606, 7.665, 9.472], [0.793, 6.421, 4.227], [3.353, 6.141, 2.772]]}}, "run_times": ["melt and quench on the learned potential PET-MAD-S 1.6 (with VASP's single points, to correct its pressure), 6 runs (99 to 104 atoms): 6,785 to 9,303 s each on 4 vCPUs (AMD EPYC).", "r²SCAN+rVV10 relaxation in VASP, 6 runs (99 to 104 atoms): 348 to 757 s each on 16 vCPUs (AMD EPYC, Intel Xeon).", "r²SCAN response to a field in VASP, 4 runs (99 to 104 atoms): 1,178 to 3,830 s each on 16 vCPUs (AMD EPYC, Intel Xeon).", "r²SCAN+rVV10 force constants in VASP, 4 runs (99 to 104 atoms): 703 to 1,180 s each on 16 vCPUs (AMD EPYC, Intel Xeon).", "r²SCAN+rVV10 elastic constants in VASP, 6 runs (99 to 104 atoms): 1,162 to 1,657 s each on 16 vCPUs (AMD EPYC, Intel Xeon).", "HSE06 levels in VASP, 4 runs (99 to 104 atoms): 199 to 418 s each on 16 vCPUs (AMD EPYC, Intel Xeon).", "r²SCAN optical spectrum in VASP, 4 runs (99 to 104 atoms): 700 to 1,193 s each on 16 vCPUs (AMD EPYC, Intel Xeon).", "r²SCAN response to a field in VASP (again, by damped steps, as the Born charges had missed their sum rule) (104 atoms): 1,356 s on 16 vCPUs (Intel Xeon)."]}